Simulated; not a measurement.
{"formula": "Sr2AgIn5", "space_group": "Cmcm", "property": "Bader charges", "method": {"name": "r²SCAN, with Bader's analysis of the density", "program": "our DFT code", "known_error": "In our tests on over 100 crystals, our DFT code's and VASP's mean charges of an element differed by 0.01 e in the median, and by about 0.3 e at most, in perchlorates, where our DFT code's match a calculation with all the electrons."}, "notes": ["Sites are numbered by element in the order of the structure's list, and are given only where an element's atoms differ by 0.05 e or more.", "A Bader charge is not an oxidation state: in a salt it's usually smaller, and in an alloy it also counts how the atoms share the space.", "Our own script averages the atoms' charges, and gives any maximum of the density on a bond between two like atoms of a non-metal or metalloid to those atoms.", "Electrons between the atoms, as in an electride, count as an atom's unless the density has a maximum there."], "structure": {"cell": {"a": 4.794, "b": 18.484, "c": 10.25}, "sites": [["Sr", "4a", 0, 0, 0], ["Sr", "4c", 0, 0.197, 0.25], ["Ag", "4c", 0, 0.554, 0.25], ["In", "4c", 0, 0.4067, 0.25], ["In", "8f", 0, 0.1926, 0.6043], ["In", "8f", 0, 0.3575, 0.5325]], "relaxed_in": "r²SCAN", "starting_structure": "a calculated one from the Alexandria database"}, "values": {"mean_charges_e": {"Sr": 1.37, "Ag": -0.84, "In": -0.38}, "charges_of_unlike_sites_e": {"Sr1": 1.4, "Sr2": 1.34, "In1": -0.21, "In2": -0.39, "In3": -0.46}, "mean_basin_volumes_Å3": {"Sr": 21.6, "Ag": 33.7, "In": 30.0}}, "ground_state": {"method": "r²SCAN", "program": "our DFT code", "energy_above_hull_meV_per_atom": 56, "magnetic_order": "none"}, "run_times": {"this_property": ["Our DFT code, r²SCAN single point with Bader charges (16 atoms, 270 k-points): 42 s on 16 vCPUs (Intel Xeon)."]}}